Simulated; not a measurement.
{"formula": "Ba2Pd4SnGe3", "space_group": "P-4m2", "property": "optical response and colour of a metal", "method": {"name": "r²SCAN", "program": "dft", "known_error": "In our tests on 21 metals, its reflectance near 633 nm missed the measured one by 4 percentage points in the median, but by 19 to 28 in copper, TiN and AuAl₂, and in an earlier test by 38 in VN."}, "notes": ["The spectrum is that of independent particles, without local fields or spin–orbit coupling. The free electrons' damping isn't calculated, but taken as 0.1 eV. The transitions between bands are smeared by 0.1 eV, and their lifetimes, which would smooth peaks and dips, are left out.", "A reflectance is a flat surface's at normal incidence, and the colour is that of its mirror reflection in daylight. They and ε are means over polarisations. The film is free-standing and has that mean ε, and the sunlight is AM1.5G. The sphere is far smaller than the wavelength, and a value for a range is a mean over photon energy.", "The lowest plasmon is taken as the first energy at which ε₁ rises through zero with an ε₂ under 2, or under 5 if that zero is sharp. The strongest peak of energy loss can lie far higher. Over 8 eV ε₁ often grazes zero, so the plasmon can be many eV wide, and another zero could have counted. Its energy hasn't been tested against measurement."], "structure": {"cell": {"a": 4.561, "c": 10.518}, "sites": [["Ba", "2g", 0, 0.5, 0.2455], ["Pd", "1a", 0, 0, 0], ["Pd", "1b", 0.5, 0.5, 0], ["Pd", "2g", 0, 0.5, 0.6373], ["Sn", "1c", 0.5, 0.5, 0.5], ["Ge", "1d", 0, 0, 0.5], ["Ge", "2g", 0, 0.5, 0.8884]], "relaxed_in": "r²SCAN", "starting_structure": "a calculated one from the Alexandria database"}, "values": {"unscreened_plasma_energy_of_free_electrons_eV": 4.25, "least_unscreened_plasma_energy_over_polarisations_eV": 2.58, "polarisation_of_plasmon_and_onset": "across c", "lowest_plasmon_eV": 12.04, "interband_onset_eV": null, "reflectance_percent": {"450 nm": 36, "550 nm": 64, "633 nm": 68, "650 nm": 68}, "permittivity_at_633_nm": {"ε1": -11, "ε2": 12}, "interband_ε2": {"0.5 eV": 59, "0.75 eV": 51, "1 eV": 34, "1.25 eV": 26, "1.5 eV": 25, "2 eV": 11, "3 eV": 5.4, "5 eV": 7.8}, "plasmonic_quality_−ε1/ε2_at_633_nm": 0.89, "colour_CIELAB": {"L*": 84, "a*": -5, "b*": 25, "C*": 25}, "sunlight_absorbed_by_an_opaque_piece_percent": 36, "daylight_through_a_10_nm_film_percent": 43, "width_of_hyperbolic_range_eV": 0.0, "absorption_of_a_small_sphere_in_water_um2_per_um3": {"400 to 700 nm": 33, "700 to 1350 nm": 4.9}, "mean_interband_ε2_from_800_to_2500_nm": 37}, "ground_state": {"method": "r²SCAN", "program": "dft", "energy_above_hull_meV_per_atom": 44, "magnetic_order": "none"}, "notes_on_the_results": {"notes": ["The free electrons' plasma energy is 4.25 eV (4.9 across c and 2.6 along c). The plasmon is given for light polarised across c, where the crystal conducts best. That polarisation's ε₁ first rises through zero at 3.13 eV, but with an ε₂ of 6.2 that is too damped to count as a plasmon. The lowest zero that is sharp, or has little loss, is the plasmon at 12.04 eV.", "Up to 8 eV, the mean ε₂ of the transitions between bands has a local peak of 8.1 at 4.9 eV. For light polarised across c, the ε₂ of the transitions between bands is already over 1 at 0.3 eV, the lowest energy that is looked at, so no onset is given. A clear window, in which it stays under 1 just above the plasmon, is looked for only where the plasmon lies under 5 eV.", "At 633 nm, depending on the polarisation, it reflects 67% across c and 70% along c, a contrast of 2 points by the unrounded values.", "Between 0.5 and 5 eV, a small sphere of it in water absorbs with its most prominent peak at 2.60 eV, where its cross-section for each volume is 61 μm² per μm³ and ε is −3.0 + 3.7i. The sphere's plasmon needs ε₁ near −3.5 and a small ε₂.", "From 5.45 eV to 6.56 eV, ε₁ is negative for one polarisation and positive for another, and that is the widest of several such stretches. But to count as hyperbolic it has to be larger in size than ε₂ in both, and no such range is 0.05 eV wide. Within that stretch it comes nearest at 6.20 eV, where ε is 0.73 + 5.2i across c and −0.69 + 4.9i along c."]}, "run_times": {"this_property": ["r²SCAN single point with independent-particle optics (10 atoms, 256 k-points, 128-point k-mesh for the optics, 171 bands, k·p interpolation between the k-points): 2.5 min on 4 vCPUs (AMD EPYC)."]}}